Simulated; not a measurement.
{"formula": "LuNiGe2", "space_group": "Immm", "property": "Bader charges", "method": {"name": "r²SCAN, with Bader's analysis of the density", "program": "our DFT code", "known_error": "In our tests on over 100 crystals, our DFT code's and VASP's mean charges of an element differed by 0.01 e in the median, and by about 0.3 e at most, in perchlorates, where our DFT code's match a calculation with all the electrons."}, "notes": ["Sites are numbered by element in the order of the structure's list, and are given only where an element's atoms differ by 0.05 e or more.", "A Bader charge is not an oxidation state: in a salt it's usually smaller, and in an alloy it also counts how the atoms share the space.", "Our own script averages the atoms' charges, and gives any maximum of the density on a bond between two like atoms of a non-metal or metalloid to those atoms.", "Electrons between the atoms, as in an electride, count as an atom's unless the density has a maximum there."], "caution": "The crystal's structure or ground state is in some doubt; see the notes after the results.", "values": {"mean_charges_e": {"Lu": 1.65, "Ni": -0.6, "Ge": -0.53}, "charges_of_unlike_sites_e": {"Lu1": 1.71, "Lu2": 1.59, "Ge1": -0.43, "Ge2": -0.99, "Ge3": -0.35}, "mean_basin_volumes_Å3": {"Lu": 14.6, "Ni": 14.3, "Ge": 19.2}}, "structure": {"cell": {"a": 4.08, "b": 8.38, "c": 15.749}, "sites": [["Lu", "4g", 0, 0.2406, 0], ["Lu", "4i", 0, 0, 0.2033], ["Ni", "8l", 0, 0.25, 0.3526], ["Ge", "4i", 0, 0, 0.4212], ["Ge", "4j", 0.5, 0, 0.077], ["Ge", "8l", 0, 0.3415, 0.1978]], "relaxed_in": "r²SCAN", "starting_structure": "a measured one from the Crystallography Open Database"}, "ground_state": {"method": "r²SCAN", "program": "our DFT code", "energy_above_hull_meV_per_atom": 0, "magnetic_order": "none"}, "notes_on_the_results": {"notes": ["The remaining notes are on the crystal's structure and ground state.", "Learned potentials relaxed some other structures of this formula and put them higher, and DFT didn't calculate them, so one may still be lower."]}, "run_times": {"this_property": ["Our DFT code, r²SCAN single point with Bader charges (16 atoms, 384 k-points): 33 s on 16 vCPUs (AMD EPYC)."]}}